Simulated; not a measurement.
{"material": "amorphous B₀.₆Al₀.₄O₁.₅ on GaN", "family": "amorphous insulators on GaN and silicon carbide", "design": {"channel": "GaN", "host": "B", "guest": "Al", "share": 0.4, "nitrogen": 0}, "what": "one periodic stack of amorphous B₀.₆Al₀.₄O₁.₅ and GaN(0001), with two interfaces", "formula": "Al22Ga120B32H18N120O90", "method": "Quenched from the melt with the learned potential PET-MAD, and partly relaxed in r²SCAN with the channel's inner planes held. The barriers use this stack's line-up, HSE06 edges for the channel, and dielectric-dependent PBE0 edges for the vibrating glass. The channel is two mirrored halves, whose backs are capped with hydrogen and face each other across a gap.", "check_against_measurements": {"summary": "Barriers for holes were compared with 18 photoemission values from three groups, mostly of simple oxides on GaN. A change of insulator within one group's values was 0.63 eV off, against 1.03 eV for predicting no change, but among the metal oxides alone it was hardly better than predicting no change. Barriers for electrons failed the same check (1.6 eV off, no better than no change), and oxynitrides, the interface's own dipole and the other properties are unchecked.", "properties": {"barrier for holes": {"bar": "missed, with an error in a change of 0.63 eV, where 0.5 was allowed and predicting no change gives 1.03", "least_change_taken_as_resolved": "0.65 eV"}}, "failed": {"barrier for electrons": "an error in a change of 1.63 eV, against a bar of 0.50 and 1.60 for predicting no change"}}, "known_limit": "Against 12 measured cases on GaN and SiC, ten of this method's conduction edges were within about 0.8 eV, as often high as low. MgO's was about 3 eV too low, and that of an oxide of Al and Ti 1.5 eV too high. So a change in the barrier for electrons between insulators was no better than predicting none.", "caveats": ["By our own rule, a cell is partly crystallised if its cations' strongest Bragg peak is over half a perfect crystal's. Glassy ones have 0.15 to 0.4 of it, and some lie between.", "The hybrid's gaps of these glasses can miss those of real films by about 2 eV either way. Silica's is 9.9 eV against a measured 8.9 (Afanas'ev and Stesmans, 2000), and MgO's barriers on GaN are 2.3 eV for holes and 0.1 for electrons, against a measured 1.2 and 2.8 (Supardan and colleagues, 2019)."], "quench_ps": 13.8, "partly_crystallised": false, "strongest_bragg_peak_of_the_cations": 0.17, "barriers_ev": {"electrons": 4.621, "holes": 1.045}, "r2scan_gap_at_one_k_point_ev": 1.171, "largest_force_left_ev_angstrom": 0.091, "structure_from_learned_potential": {"lattice_angstrom": [[9.567, 5.524, 0.0], [-9.567, 5.524, 0.0], [0.0, 0.0, 48.409]], "sites_fractional": [["Ga", 0.9933, 0.5018, 0.5826], ["Ga", 0.1624, 0.8321, 0.5803], ["Ga", 0.9999, 0.9947, 0.5798], ["Ga", 0.1638, 0.3378, 0.5808], ["Ga", 0.3329, 0.6688, 0.5802], ["Ga", 0.3361, 0.1659, 0.5792], ["Ga", 0.4964, 0.4926, 0.5784], ["Ga", 0.6715, 0.8317, 0.5773], ["Ga", 0.4958, 0.9949, 0.5774], ["Ga", 0.6653, 0.3235, 0.5773], ["Ga", 0.8321, 0.6633, 0.5761], ["Ga", 0.8351, 0.1682, 0.578], ["N", 0.1623, 0.6643, 0.5679], ["N", 0.3302, 0.9979, 0.5659], ["N", 0.1679, 0.1689, 0.5683], ["N", 0.3336, 0.5017, 0.567], ["N", 0.5041, 0.8322, 0.5659], ["N", 0.5011, 0.3294, 0.5651], ["N", 0.6626, 0.6608, 0.5655], ["N", 0.837, 0.0013, 0.5664], ["N", 0.6639, 0.1578, 0.5645], ["N", 0.8279, 0.4941, 0.5656], ["N", 0.9972, 0.8287, 0.5647], ["N", 0.9983, 0.3389, 0.5665], ["Ga", 0.1653, 0.6659, 0.5269], ["Ga", 0.3324, 0.9997, 0.5257], ["Ga", 0.1669, 0.1675, 0.5268], ["Ga", 0.3331, 0.5005, 0.5263], ["Ga", 0.5003, 0.8329, 0.5256], ["Ga", 0.5003, 0.3328, 0.5253], ["Ga", 0.6658, 0.6654, 0.5252], ["Ga", 0.8344, 0.0006, 0.5258], ["Ga", 0.6664, 0.1653, 0.5249], ["Ga", 0.8335, 0.4989, 0.5255], ["Ga", 0.0004, 0.8332, 0.5252], ["Ga", 0.0003, 0.3352, 0.5263], ["N", 0.0, 0.5, 0.5127], ["N", 0.1667, 0.8333, 0.5127], ["N", 0.0, 0.0, 0.5127], ["N", 0.1667, 0.3333, 0.5127], ["N", 0.3333, 0.6667, 0.5127], ["N", 0.3333, 0.1667, 0.5127], ["N", 0.5, 0.5, 0.5127], ["N", 0.6667, 0.8333, 0.5127], ["N", 0.5, 0.0, 0.5127], ["N", 0.6667, 0.3333, 0.5127], ["N", 0.8333, 0.6667, 0.5127], ["N", 0.8333, 0.1667, 0.5127], ["Ga", 0.0, 0.5, 0.4723], ["Ga", 0.1667, 0.8333, 0.4723], ["Ga", 0.0, 0.0, 0.4723], ["Ga", 0.1667, 0.3333, 0.4723], ["Ga", 0.3333, 0.6667, 0.4723], ["Ga", 0.3333, 0.1667, 0.4723], ["Ga", 0.5, 0.5, 0.4723], ["Ga", 0.6667, 0.8333, 0.4723], ["Ga", 0.5, 0.0, 0.4723], ["Ga", 0.6667, 0.3333, 0.4723], ["Ga", 0.8333, 0.6667, 0.4723], ["Ga", 0.8333, 0.1667, 0.4723], ["N", 0.1667, 0.6667, 0.4591], ["N", 0.3333, 1.0, 0.4591], ["N", 0.1667, 0.1667, 0.4591], ["N", 0.3333, 0.5, 0.4591], ["N", 0.5, 0.8333, 0.4591], ["N", 0.5, 0.3333, 0.4591], ["N", 0.6667, 0.6667, 0.4591], ["N", 0.8333, 1.0, 0.4591], ["N", 0.6667, 0.1667, 0.4591], ["N", 0.8333, 0.5, 0.4591], ["N", 0.0, 0.8333, 0.4591], ["N", 1.0, 0.3333, 0.4591], ["Ga", 0.1667, 0.6667, 0.4186], ["Ga", 0.3333, 1.0, 0.4186], ["Ga", 0.1667, 0.1667, 0.4186], ["Ga", 0.3333, 0.5, 0.4186], ["Ga", 0.5, 0.8333, 0.4186], ["Ga", 0.5, 0.3333, 0.4186], ["Ga", 0.6667, 0.6667, 0.4186], ["Ga", 0.8333, 1.0, 0.4186], ["Ga", 0.6667, 0.1667, 0.4186], ["Ga", 0.8333, 0.5, 0.4186], ["Ga", 0.0, 0.8333, 0.4186], ["Ga", 1.0, 0.3333, 0.4186], ["N", 0.0, 0.5, 0.4054], ["N", 0.1667, 0.8333, 0.4054], ["N", 0.0, 0.0, 0.4054], ["N", 0.1667, 0.3333, 0.4054], ["N", 0.3333, 0.6667, 0.4054], ["N", 0.3333, 0.1667, 0.4054], ["N", 0.5, 0.5, 0.4054], ["N", 0.6667, 0.8333, 0.4054], ["N", 0.5, 0.0, 0.4054], ["N", 0.6667, 0.3333, 0.4054], ["N", 0.8333, 0.6667, 0.4054], ["N", 0.8333, 0.1667, 0.4054], ["Ga", 0.0, 0.5, 0.365], ["Ga", 0.1667, 0.8333, 0.365], ["Ga", 0.0, 0.0, 0.365], ["Ga", 0.1667, 0.3333, 0.365], ["Ga", 0.3333, 0.6667, 0.365], ["Ga", 0.3333, 0.1667, 0.365], ["Ga", 0.5, 0.5, 0.365], ["Ga", 0.6667, 0.8333, 0.365], ["Ga", 0.5, 0.0, 0.365], ["Ga", 0.6667, 0.3333, 0.365], ["Ga", 0.8333, 0.6667, 0.365], ["Ga", 0.8333, 0.1667, 0.365], ["N", 0.1667, 0.6667, 0.3518], ["N", 0.3333, 1.0, 0.3518], ["N", 0.1667, 0.1667, 0.3518], ["N", 0.3333, 0.5, 0.3518], ["N", 0.5, 0.8333, 0.3518], ["N", 0.5, 0.3333, 0.3518], ["N", 0.6667, 0.6667, 0.3518], ["N", 0.8333, 1.0, 0.3518], ["N", 0.6667, 0.1667, 0.3518], ["N", 0.8333, 0.5, 0.3518], ["N", 0.0, 0.8333, 0.3518], ["N", 1.0, 0.3333, 0.3518], ["H", 0.3333, 1.0, 0.3307], ["H", 0.1667, 0.1667, 0.3307], ["H", 0.3333, 0.5, 0.3307], ["H", 0.5, 0.8333, 0.3307], ["H", 0.6667, 0.6667, 0.3307], ["H", 0.6667, 0.1667, 0.3307], ["H", 0.8333, 0.5, 0.3307], ["H", 0.0, 0.8333, 0.3307], ["H", 1.0, 0.3333, 0.3307], ["Ga", 0.0004, 0.5091, 0.0044], ["Ga", 0.1674, 0.8219, 0.9983], ["Ga", 0.9956, 0.9984, 0.9997], ["Ga", 0.1697, 0.3352, 0.0002], ["Ga", 0.3331, 0.6631, 0.0017], ["Ga", 0.3249, 0.1607, 0.9994], ["Ga", 0.5071, 0.5003, 0.9989], ["Ga", 0.6692, 0.8343, 0.9975], ["Ga", 0.5019, 0.0082, 0.0006], ["Ga", 0.673, 0.3369, 0.0008], ["Ga", 0.8492, 0.6603, 0.0003], ["Ga", 0.8307, 0.167, 0.0015], ["N", 0.1725, 0.6675, 0.0158], ["N", 0.3299, 0.9969, 0.0129], ["N", 0.1629, 0.1656, 0.0133], ["N", 0.3389, 0.4986, 0.0129], ["N", 0.5028, 0.8369, 0.0115], ["N", 0.4979, 0.3277, 0.0113], ["N", 0.6773, 0.6692, 0.011], ["N", 0.8316, 0.9995, 0.0134], ["N", 0.6669, 0.1686, 0.0145], ["N", 0.827, 0.4943, 0.0175], ["N", 0.0066, 0.8366, 0.0116], ["N", 0.001, 0.3361, 0.0125], ["Ga", 0.168, 0.6681, 0.055], ["Ga", 0.3326, 0.9994, 0.0532], ["Ga", 0.1663, 0.1662, 0.0536], ["Ga", 0.3342, 0.4996, 0.0536], ["Ga", 0.5012, 0.8345, 0.0529], ["Ga", 0.4997, 0.3324, 0.0529], ["Ga", 0.6686, 0.6675, 0.0525], ["Ga", 0.8328, 0.9992, 0.0535], ["Ga", 0.6667, 0.1672, 0.0543], ["Ga", 0.8318, 0.4994, 0.056], ["Ga", 0.0015, 0.834, 0.053], ["Ga", 0.0002, 0.3332, 0.0537], ["N", 0.0, 0.5, 0.0669], ["N", 0.1667, 0.8333, 0.0669], ["N", 0.0, 0.0, 0.0669], ["N", 0.1667, 0.3333, 0.0669], ["N", 0.3333, 0.6667, 0.0669], ["N", 0.3333, 0.1667, 0.0669], ["N", 0.5, 0.5, 0.0669], ["N", 0.6667, 0.8333, 0.0669], ["N", 0.5, 0.0, 0.0669], ["N", 0.6667, 0.3333, 0.0669], ["N", 0.8333, 0.6667, 0.0669], ["N", 0.8333, 0.1667, 0.0669], ["Ga", 0.0, 0.5, 0.1073], ["Ga", 0.1667, 0.8333, 0.1073], ["Ga", 0.0, 0.0, 0.1073], ["Ga", 0.1667, 0.3333, 0.1073], ["Ga", 0.3333, 0.6667, 0.1073], ["Ga", 0.3333, 0.1667, 0.1073], ["Ga", 0.5, 0.5, 0.1073], ["Ga", 0.6667, 0.8333, 0.1073], ["Ga", 0.5, 0.0, 0.1073], ["Ga", 0.6667, 0.3333, 0.1073], ["Ga", 0.8333, 0.6667, 0.1073], ["Ga", 0.8333, 0.1667, 0.1073], ["N", 0.1667, 0.6667, 0.1205], ["N", 0.3333, 1.0, 0.1205], ["N", 0.1667, 0.1667, 0.1205], ["N", 0.3333, 0.5, 0.1205], ["N", 0.5, 0.8333, 0.1205], ["N", 0.5, 0.3333, 0.1205], ["N", 0.6667, 0.6667, 0.1205], ["N", 0.8333, 1.0, 0.1205], ["N", 0.6667, 0.1667, 0.1205], ["N", 0.8333, 0.5, 0.1205], ["N", 0.0, 0.8333, 0.1205], ["N", 1.0, 0.3333, 0.1205], ["Ga", 0.1667, 0.6667, 0.161], ["Ga", 0.3333, 1.0, 0.161], ["Ga", 0.1667, 0.1667, 0.161], ["Ga", 0.3333, 0.5, 0.161], ["Ga", 0.5, 0.8333, 0.161], ["Ga", 0.5, 0.3333, 0.161], ["Ga", 0.6667, 0.6667, 0.161], ["Ga", 0.8333, 1.0, 0.161], ["Ga", 0.6667, 0.1667, 0.161], ["Ga", 0.8333, 0.5, 0.161], ["Ga", 0.0, 0.8333, 0.161], ["Ga", 1.0, 0.3333, 0.161], ["N", 0.0, 0.5, 0.1742], ["N", 0.1667, 0.8333, 0.1742], ["N", 0.0, 0.0, 0.1742], ["N", 0.1667, 0.3333, 0.1742], ["N", 0.3333, 0.6667, 0.1742], ["N", 0.3333, 0.1667, 0.1742], ["N", 0.5, 0.5, 0.1742], ["N", 0.6667, 0.8333, 0.1742], ["N", 0.5, 0.0, 0.1742], ["N", 0.6667, 0.3333, 0.1742], ["N", 0.8333, 0.6667, 0.1742], ["N", 0.8333, 0.1667, 0.1742], ["Ga", 0.0, 0.5, 0.2146], ["Ga", 0.1667, 0.8333, 0.2146], ["Ga", 0.0, 0.0, 0.2146], ["Ga", 0.1667, 0.3333, 0.2146], ["Ga", 0.3333, 0.6667, 0.2146], ["Ga", 0.3333, 0.1667, 0.2146], ["Ga", 0.5, 0.5, 0.2146], ["Ga", 0.6667, 0.8333, 0.2146], ["Ga", 0.5, 0.0, 0.2146], ["Ga", 0.6667, 0.3333, 0.2146], ["Ga", 0.8333, 0.6667, 0.2146], ["Ga", 0.8333, 0.1667, 0.2146], ["N", 0.1667, 0.6667, 0.2278], ["N", 0.3333, 1.0, 0.2278], ["N", 0.1667, 0.1667, 0.2278], ["N", 0.3333, 0.5, 0.2278], ["N", 0.5, 0.8333, 0.2278], ["N", 0.5, 0.3333, 0.2278], ["N", 0.6667, 0.6667, 0.2278], ["N", 0.8333, 1.0, 0.2278], ["N", 0.6667, 0.1667, 0.2278], ["N", 0.8333, 0.5, 0.2278], ["N", 0.0, 0.8333, 0.2278], ["N", 1.0, 0.3333, 0.2278], ["H", 0.3333, 1.0, 0.2489], ["H", 0.1667, 0.1667, 0.2489], ["H", 0.3333, 0.5, 0.2489], ["H", 0.5, 0.8333, 0.2489], ["H", 0.6667, 0.6667, 0.2489], ["H", 0.6667, 0.1667, 0.2489], ["H", 0.8333, 0.5, 0.2489], ["H", 0.0, 0.8333, 0.2489], ["H", 1.0, 0.3333, 0.2489], ["B", 0.7303, 0.5497, 0.7757], ["O", 0.2648, 0.0503, 0.8686], ["O", 0.6784, 0.8554, 0.9594], ["O", 0.4702, 0.9796, 0.6167], ["B", 0.6701, 0.7673, 0.8043], ["B", 0.2597, 0.7213, 0.6881], ["O", 0.5121, 0.09, 0.9636], ["O", 0.8305, 0.5894, 0.7959], ["Al", 0.7367, 0.2075, 0.6884], ["O", 0.1628, 0.3037, 0.9615], ["Al", 0.1259, 0.1347, 0.9433], ["O", 0.7102, 0.277, 0.7744], ["Al", 0.8682, 0.9497, 0.8358], ["O", 0.9149, 0.6604, 0.8412], ["O", 0.5114, 0.5725, 0.7316], ["O", 0.7113, 0.9828, 0.9158], ["O", 0.3535, 0.0444, 0.7134], ["O", 0.1845, 0.2112, 0.8331], ["O", 0.799, 0.5261, 0.6578], ["O", 0.3447, 0.0413, 0.9108], ["Al", 0.7857, 0.4656, 0.694], ["B", 0.3524, 0.0937, 0.7891], ["Al", 0.6302, 0.7074, 0.7518], ["B", 0.0515, 0.3065, 0.9468], ["B", 0.0852, 0.1901, 0.8139], ["O", 0.4207, 0.3468, 0.7142], ["O", 0.4034, 0.1982, 0.6171], ["O", 0.959, 0.58, 0.9193], ["O", 0.2544, 0.8475, 0.9614], ["O", 0.4144, 0.5056, 0.6727], ["O", 0.9779, 0.6231, 0.9762], ["O", 0.7822, 0.1346, 0.9639], ["O", 0.6248, 0.6595, 0.7866], ["O", 0.8975, 0.5808, 0.7188], ["O", 0.8078, 0.6504, 0.6163], ["B", 0.7418, 0.2124, 0.6275], ["O", 0.3097, 0.8628, 0.7467], ["O", 0.6329, 0.2809, 0.699], ["B", 0.604, 0.5824, 0.9415], ["O", 0.9925, 0.1906, 0.9298], ["B", 0.9324, 0.767, 0.8582], ["O", 0.171, 0.4109, 0.7134], ["O", 0.7072, 0.8099, 0.6152], ["O", 0.6635, 0.2671, 0.6148], ["O", 0.5188, 0.7937, 0.7574], ["O", 0.2674, 0.8467, 0.6802], ["Al", 0.3478, 0.0209, 0.9469], ["O", 0.3594, 0.7256, 0.6159], ["O", 0.982, 0.0535, 0.8101], ["B", 0.1512, 0.3192, 0.6387], ["O", 0.0904, 0.2937, 0.7974], ["B", 0.3247, 0.9865, 0.7418], ["O", 0.8888, 0.3734, 0.6877], ["O", 0.1504, 0.3895, 0.6161], ["O", 0.0134, 0.4007, 0.9526], ["O", 0.6545, 0.8838, 0.798], ["O", 0.1472, 0.6083, 0.6781], ["B", 0.2393, 0.058, 0.8968], ["O", 0.7432, 0.778, 0.8273], ["O", 0.1777, 0.2105, 0.6357], ["B", 0.0955, 0.9356, 0.628], ["O", 0.6783, 0.1638, 0.653], ["Al", 0.4383, 0.0747, 0.8769], ["O", 0.7806, 0.1004, 0.7054], ["O", 0.0039, 0.9054, 0.8485], ["O", 0.1572, 0.8677, 0.6167], ["B", 0.8434, 0.0318, 0.6951], ["O", 0.9395, 0.5266, 0.6183], ["B", 0.5402, 0.6466, 0.8928], ["Al", 0.6798, 0.1988, 0.9484], ["Al", 0.2822, 0.3714, 0.6913], ["O", 0.2998, 0.6536, 0.9646], ["O", 0.9479, 0.8147, 0.725], ["Al", 0.3554, 0.7355, 0.74], ["O", 0.8815, 0.7473, 0.8842], ["O", 0.5226, 0.8592, 0.6505], ["O", 0.5396, 0.6365, 0.9228], ["Al", 0.8378, 0.6193, 0.9085], ["B", 0.155, 0.4462, 0.7413], ["O", 0.6893, 0.694, 0.6539], ["B", 0.7285, 0.1634, 0.7749], ["B", 0.8047, 0.5779, 0.8237], ["O", 0.6465, 0.5218, 0.6992], ["O", 0.4239, 0.8411, 0.9334], ["O", 0.7646, 0.8596, 0.738], ["O", 0.7121, 0.4579, 0.8924], ["B", 0.1874, 0.1332, 0.6575], ["O", 0.9434, 0.0161, 0.7093], ["O", 0.6154, 0.0342, 0.7692], ["O", 0.1442, 0.9968, 0.6536], ["B", 0.5976, 0.9056, 0.7748], ["B", 0.5998, 0.2948, 0.7813], ["Al", 0.9251, 0.4955, 0.9495], ["O", 0.5269, 0.5444, 0.8766], ["O", 0.6779, 0.4787, 0.8335], ["B", 0.877, 0.6756, 0.7318], ["Al", 0.5724, 0.5207, 0.6663], ["Al", 0.8309, 0.0278, 0.944], ["O", 0.4183, 0.0833, 0.6691], ["O", 0.1527, 0.0859, 0.91], ["Al", 0.6617, 0.9595, 0.879], ["O", 0.5198, 0.5006, 0.9617], ["O", 0.5325, 0.2629, 0.8764], ["Al", 0.5077, 0.134, 0.6372], ["Al", 0.6723, 0.8529, 0.6519], ["O", 0.832, 0.1829, 0.6158], ["O", 0.5351, 0.0016, 0.8715], ["O", 0.9925, 0.9516, 0.616], ["O", 0.0354, 0.3427, 0.7531], ["B", 0.9939, 0.2753, 0.7777], ["O", 0.3224, 0.075, 0.7608], ["B", 0.8863, 0.8972, 0.7253], ["O", 0.2362, 0.5702, 0.7523], ["O", 0.5503, 0.7719, 0.8878], ["B", 0.4446, 0.847, 0.6283], ["O", 0.2604, 0.023, 0.8094], ["O", 0.8548, 0.1799, 0.7812], ["O", 0.2676, 0.1136, 0.9614], ["O", 0.3602, 0.7264, 0.7045], ["O", 0.5146, 0.34, 0.655], ["O", 0.9713, 0.0051, 0.9613], ["O", 0.8069, 0.0156, 0.86], ["B", 0.4636, 0.3328, 0.6287], ["Al", 0.0684, 0.4368, 0.6862], ["O", 0.4938, 0.454, 0.6161], ["B", 0.6421, 0.3161, 0.8962], ["O", 0.2576, 0.2004, 0.681], ["Al", 0.4449, 0.2254, 0.6935], ["B", 0.5301, 0.483, 0.7169], ["Al", 0.597, 0.4477, 0.8641], ["O", 0.7511, 0.3649, 0.9643], ["B", 0.7392, 0.7153, 0.6273], ["B", 0.3396, 0.9768, 0.6877], ["B", 0.3234, 0.7722, 0.9524], ["Al", 0.5697, 0.8185, 0.9281], ["O", 0.6593, 0.2354, 0.9143], ["O", 0.7384, 0.6212, 0.9372], ["O", 0.8108, 0.9754, 0.6691], ["O", 0.6119, 0.4199, 0.7745], ["O", 0.1285, 0.346, 0.6653], ["O", 0.769, 0.6324, 0.7516], ["Al", 0.1682, 0.0456, 0.8357], ["O", 0.4865, 0.1955, 0.7956], ["B", 0.857, 0.5578, 0.633]]}, "structure_after_r2scan": {"lattice_angstrom": [[9.567, 5.524, 0.0], [-9.567, 5.524, 0.0], [0.0, 0.0, 48.409]], "sites_fractional": [["Ga", 0.9934, 0.5037, 0.583], ["Ga", 0.1624, 0.8347, 0.5811], ["Ga", 0.9999, 0.9966, 0.5804], ["Ga", 0.1631, 0.3393, 0.582], ["Ga", 0.3322, 0.6713, 0.5807], ["Ga", 0.3364, 0.1678, 0.5797], ["Ga", 0.4946, 0.4939, 0.5782], ["Ga", 0.6713, 0.833, 0.5777], ["Ga", 0.4956, 0.9972, 0.5783], ["Ga", 0.6651, 0.3254, 0.5776], ["Ga", 0.8312, 0.6638, 0.577], ["Ga", 0.8342, 0.1693, 0.5787], ["N", 0.1617, 0.6667, 0.568], ["N", 0.3304, 0.9996, 0.5662], ["N", 0.1682, 0.1709, 0.5686], ["N", 0.3314, 0.5035, 0.5672], ["N", 0.5043, 0.8345, 0.5663], ["N", 0.5012, 0.331, 0.5651], ["N", 0.6625, 0.6622, 0.5657], ["N", 0.8369, 0.0027, 0.5667], ["N", 0.6635, 0.1595, 0.5648], ["N", 0.8279, 0.4958, 0.5658], ["N", 0.9961, 0.8298, 0.5652], ["N", 0.9981, 0.3399, 0.567], ["Ga", 0.1651, 0.6663, 0.5272], ["Ga", 0.3325, 1.0, 0.5261], ["Ga", 0.1671, 0.1679, 0.5271], ["Ga", 0.3323, 0.5006, 0.5266], ["Ga", 0.5004, 0.8334, 0.5259], ["Ga", 0.5003, 0.3328, 0.5254], ["Ga", 0.666, 0.6657, 0.5255], ["Ga", 0.8345, 0.001, 0.5261], ["Ga", 0.6662, 0.1653, 0.5253], ["Ga", 0.8334, 0.4992, 0.5258], ["Ga", 0.0003, 0.8333, 0.5257], ["Ga", 0.0003, 0.3354, 0.5267], ["N", 0.0, 0.5, 0.5127], ["N", 0.1667, 0.8333, 0.5127], ["N", 0.0, 0.0, 0.5127], ["N", 0.1667, 0.3333, 0.5127], ["N", 0.3333, 0.6667, 0.5127], ["N", 0.3333, 0.1667, 0.5127], ["N", 0.5, 0.5, 0.5127], ["N", 0.6667, 0.8333, 0.5127], ["N", 0.5, 0.0, 0.5127], ["N", 0.6667, 0.3333, 0.5127], ["N", 0.8333, 0.6667, 0.5127], ["N", 0.8333, 0.1667, 0.5127], ["Ga", 0.0, 0.5, 0.4723], ["Ga", 0.1667, 0.8333, 0.4723], ["Ga", 0.0, 0.0, 0.4723], ["Ga", 0.1667, 0.3333, 0.4723], ["Ga", 0.3333, 0.6667, 0.4723], ["Ga", 0.3333, 0.1667, 0.4723], ["Ga", 0.5, 0.5, 0.4723], ["Ga", 0.6667, 0.8333, 0.4723], ["Ga", 0.5, 0.0, 0.4723], ["Ga", 0.6667, 0.3333, 0.4723], ["Ga", 0.8333, 0.6667, 0.4723], ["Ga", 0.8333, 0.1667, 0.4723], ["N", 0.1667, 0.6667, 0.4591], ["N", 0.3333, 1.0, 0.4591], ["N", 0.1667, 0.1667, 0.4591], ["N", 0.3333, 0.5, 0.4591], ["N", 0.5, 0.8333, 0.4591], ["N", 0.5, 0.3333, 0.4591], ["N", 0.6667, 0.6667, 0.4591], ["N", 0.8333, 1.0, 0.4591], ["N", 0.6667, 0.1667, 0.4591], ["N", 0.8333, 0.5, 0.4591], ["N", 0.0, 0.8333, 0.4591], ["N", 1.0, 0.3333, 0.4591], ["Ga", 0.1667, 0.6667, 0.4186], ["Ga", 0.3333, 1.0, 0.4186], ["Ga", 0.1667, 0.1667, 0.4186], ["Ga", 0.3333, 0.5, 0.4186], ["Ga", 0.5, 0.8333, 0.4186], ["Ga", 0.5, 0.3333, 0.4186], ["Ga", 0.6667, 0.6667, 0.4186], ["Ga", 0.8333, 1.0, 0.4186], ["Ga", 0.6667, 0.1667, 0.4186], ["Ga", 0.8333, 0.5, 0.4186], ["Ga", 0.0, 0.8333, 0.4186], ["Ga", 1.0, 0.3333, 0.4186], ["N", 0.0, 0.5, 0.4054], ["N", 0.1667, 0.8333, 0.4054], ["N", 0.0, 0.0, 0.4054], ["N", 0.1667, 0.3333, 0.4054], ["N", 0.3333, 0.6667, 0.4054], ["N", 0.3333, 0.1667, 0.4054], ["N", 0.5, 0.5, 0.4054], ["N", 0.6667, 0.8333, 0.4054], ["N", 0.5, 0.0, 0.4054], ["N", 0.6667, 0.3333, 0.4054], ["N", 0.8333, 0.6667, 0.4054], ["N", 0.8333, 0.1667, 0.4054], ["Ga", 0.0, 0.5, 0.365], ["Ga", 0.1667, 0.8333, 0.365], ["Ga", 0.0, 0.0, 0.365], ["Ga", 0.1667, 0.3333, 0.365], ["Ga", 0.3333, 0.6667, 0.365], ["Ga", 0.3333, 0.1667, 0.365], ["Ga", 0.5, 0.5, 0.365], ["Ga", 0.6667, 0.8333, 0.365], ["Ga", 0.5, 0.0, 0.365], ["Ga", 0.6667, 0.3333, 0.365], ["Ga", 0.8333, 0.6667, 0.365], ["Ga", 0.8333, 0.1667, 0.365], ["N", 0.1667, 0.6667, 0.3518], ["N", 0.3333, 1.0, 0.3518], ["N", 0.1667, 0.1667, 0.3518], ["N", 0.3333, 0.5, 0.3518], ["N", 0.5, 0.8333, 0.3518], ["N", 0.5, 0.3333, 0.3518], ["N", 0.6667, 0.6667, 0.3518], ["N", 0.8333, 1.0, 0.3518], ["N", 0.6667, 0.1667, 0.3518], ["N", 0.8333, 0.5, 0.3518], ["N", 0.0, 0.8333, 0.3518], ["N", 1.0, 0.3333, 0.3518], ["H", 0.3333, 1.0, 0.3307], ["H", 0.1667, 0.1667, 0.3307], ["H", 0.3333, 0.5, 0.3307], ["H", 0.5, 0.8333, 0.3307], ["H", 0.6667, 0.6667, 0.3307], ["H", 0.6667, 0.1667, 0.3307], ["H", 0.8333, 0.5, 0.3307], ["H", 0.0, 0.8333, 0.3307], ["H", 1.0, 0.3333, 0.3307], ["Ga", 0.0008, 0.5097, 0.0041], ["Ga", 0.1672, 0.8216, 0.9978], ["Ga", 0.9964, 0.9991, 0.9994], ["Ga", 0.1703, 0.336, 0.0001], ["Ga", 0.3341, 0.6641, 0.0014], ["Ga", 0.3255, 0.1612, 0.9993], ["Ga", 0.5072, 0.5013, 0.9988], ["Ga", 0.6701, 0.8356, 0.9972], ["Ga", 0.5026, 0.0093, 0.0005], ["Ga", 0.6743, 0.3377, 0.0007], ["Ga", 0.8488, 0.661, 0.9993], ["Ga", 0.8313, 0.1675, 0.0015], ["N", 0.1731, 0.6683, 0.0157], ["N", 0.3303, 0.9974, 0.0128], ["N", 0.1637, 0.1665, 0.0133], ["N", 0.3392, 0.4995, 0.0129], ["N", 0.5037, 0.8379, 0.0115], ["N", 0.499, 0.3288, 0.0112], ["N", 0.6776, 0.6702, 0.0109], ["N", 0.8325, 0.0003, 0.0134], ["N", 0.6678, 0.1696, 0.0146], ["N", 0.828, 0.4961, 0.0172], ["N", 0.0067, 0.8367, 0.0114], ["N", 0.0019, 0.337, 0.0126], ["Ga", 0.1681, 0.6683, 0.0548], ["Ga", 0.3325, 0.9994, 0.0531], ["Ga", 0.1662, 0.1663, 0.0534], ["Ga", 0.3342, 0.4998, 0.0534], ["Ga", 0.5013, 0.8347, 0.0528], ["Ga", 0.4998, 0.3325, 0.0527], ["Ga", 0.6689, 0.6677, 0.0523], ["Ga", 0.8329, 0.9993, 0.0534], ["Ga", 0.6666, 0.1673, 0.0542], ["Ga", 0.8318, 0.4996, 0.0557], ["Ga", 0.0014, 0.8339, 0.0528], ["Ga", 0.0003, 0.3334, 0.0536], ["N", 0.0, 0.5, 0.0669], ["N", 0.1667, 0.8333, 0.0669], ["N", 0.0, 0.0, 0.0669], ["N", 0.1667, 0.3333, 0.0669], ["N", 0.3333, 0.6667, 0.0669], ["N", 0.3333, 0.1667, 0.0669], ["N", 0.5, 0.5, 0.0669], ["N", 0.6667, 0.8333, 0.0669], ["N", 0.5, 0.0, 0.0669], ["N", 0.6667, 0.3333, 0.0669], ["N", 0.8333, 0.6667, 0.0669], ["N", 0.8333, 0.1667, 0.0669], ["Ga", 0.0, 0.5, 0.1073], ["Ga", 0.1667, 0.8333, 0.1073], ["Ga", 0.0, 0.0, 0.1073], ["Ga", 0.1667, 0.3333, 0.1073], ["Ga", 0.3333, 0.6667, 0.1073], ["Ga", 0.3333, 0.1667, 0.1073], ["Ga", 0.5, 0.5, 0.1073], ["Ga", 0.6667, 0.8333, 0.1073], ["Ga", 0.5, 0.0, 0.1073], ["Ga", 0.6667, 0.3333, 0.1073], ["Ga", 0.8333, 0.6667, 0.1073], ["Ga", 0.8333, 0.1667, 0.1073], ["N", 0.1667, 0.6667, 0.1205], ["N", 0.3333, 1.0, 0.1205], ["N", 0.1667, 0.1667, 0.1205], ["N", 0.3333, 0.5, 0.1205], ["N", 0.5, 0.8333, 0.1205], ["N", 0.5, 0.3333, 0.1205], ["N", 0.6667, 0.6667, 0.1205], ["N", 0.8333, 1.0, 0.1205], ["N", 0.6667, 0.1667, 0.1205], ["N", 0.8333, 0.5, 0.1205], ["N", 0.0, 0.8333, 0.1205], ["N", 1.0, 0.3333, 0.1205], ["Ga", 0.1667, 0.6667, 0.161], ["Ga", 0.3333, 1.0, 0.161], ["Ga", 0.1667, 0.1667, 0.161], ["Ga", 0.3333, 0.5, 0.161], ["Ga", 0.5, 0.8333, 0.161], ["Ga", 0.5, 0.3333, 0.161], ["Ga", 0.6667, 0.6667, 0.161], ["Ga", 0.8333, 1.0, 0.161], ["Ga", 0.6667, 0.1667, 0.161], ["Ga", 0.8333, 0.5, 0.161], ["Ga", 0.0, 0.8333, 0.161], ["Ga", 1.0, 0.3333, 0.161], ["N", 0.0, 0.5, 0.1742], ["N", 0.1667, 0.8333, 0.1742], ["N", 0.0, 0.0, 0.1742], ["N", 0.1667, 0.3333, 0.1742], ["N", 0.3333, 0.6667, 0.1742], ["N", 0.3333, 0.1667, 0.1742], ["N", 0.5, 0.5, 0.1742], ["N", 0.6667, 0.8333, 0.1742], ["N", 0.5, 0.0, 0.1742], ["N", 0.6667, 0.3333, 0.1742], ["N", 0.8333, 0.6667, 0.1742], ["N", 0.8333, 0.1667, 0.1742], ["Ga", 0.0, 0.5, 0.2146], ["Ga", 0.1667, 0.8333, 0.2146], ["Ga", 0.0, 0.0, 0.2146], ["Ga", 0.1667, 0.3333, 0.2146], ["Ga", 0.3333, 0.6667, 0.2146], ["Ga", 0.3333, 0.1667, 0.2146], ["Ga", 0.5, 0.5, 0.2146], ["Ga", 0.6667, 0.8333, 0.2146], ["Ga", 0.5, 0.0, 0.2146], ["Ga", 0.6667, 0.3333, 0.2146], ["Ga", 0.8333, 0.6667, 0.2146], ["Ga", 0.8333, 0.1667, 0.2146], ["N", 0.1667, 0.6667, 0.2278], ["N", 0.3333, 1.0, 0.2278], ["N", 0.1667, 0.1667, 0.2278], ["N", 0.3333, 0.5, 0.2278], ["N", 0.5, 0.8333, 0.2278], ["N", 0.5, 0.3333, 0.2278], ["N", 0.6667, 0.6667, 0.2278], ["N", 0.8333, 1.0, 0.2278], ["N", 0.6667, 0.1667, 0.2278], ["N", 0.8333, 0.5, 0.2278], ["N", 0.0, 0.8333, 0.2278], ["N", 1.0, 0.3333, 0.2278], ["H", 0.3333, 1.0, 0.2489], ["H", 0.1667, 0.1667, 0.2489], ["H", 0.3333, 0.5, 0.2489], ["H", 0.5, 0.8333, 0.2489], ["H", 0.6667, 0.6667, 0.2489], ["H", 0.6667, 0.1667, 0.2489], ["H", 0.8333, 0.5, 0.2489], ["H", 0.0, 0.8333, 0.2489], ["H", 1.0, 0.3333, 0.2489], ["B", 0.7475, 0.5549, 0.7787], ["O", 0.2693, 0.0555, 0.8686], ["O", 0.6804, 0.8592, 0.9592], ["O", 0.4728, 0.9892, 0.6177], ["B", 0.6759, 0.7741, 0.8084], ["B", 0.2733, 0.7267, 0.6912], ["O", 0.5142, 0.0908, 0.9637], ["O", 0.8468, 0.6039, 0.799], ["Al", 0.7373, 0.2154, 0.6896], ["O", 0.1643, 0.3048, 0.9616], ["Al", 0.1284, 0.1368, 0.9431], ["O", 0.7223, 0.2806, 0.7865], ["Al", 0.8794, 0.9609, 0.8388], ["O", 0.9266, 0.6731, 0.8448], ["O", 0.5174, 0.5769, 0.7356], ["O", 0.7136, 0.9904, 0.9159], ["O", 0.3614, 0.0458, 0.7154], ["O", 0.2132, 0.2346, 0.8362], ["O", 0.8081, 0.5346, 0.6592], ["O", 0.3503, 0.0479, 0.9108], ["Al", 0.7874, 0.4743, 0.6954], ["B", 0.3604, 0.1033, 0.7915], ["Al", 0.6331, 0.7114, 0.7564], ["B", 0.0539, 0.309, 0.9467], ["B", 0.1098, 0.2122, 0.8184], ["O", 0.4219, 0.3523, 0.7166], ["O", 0.4039, 0.2042, 0.6173], ["O", 0.9561, 0.5809, 0.9192], ["O", 0.2568, 0.8498, 0.9611], ["O", 0.4054, 0.5049, 0.6753], ["O", 0.9803, 0.6242, 0.9759], ["O", 0.7861, 0.1377, 0.964], ["O", 0.6268, 0.6652, 0.7912], ["O", 0.8958, 0.5859, 0.7208], ["O", 0.8034, 0.65, 0.6169], ["B", 0.7408, 0.2182, 0.6281], ["O", 0.3109, 0.8641, 0.7493], ["O", 0.6337, 0.2891, 0.7004], ["B", 0.6065, 0.5885, 0.9425], ["O", 0.9951, 0.1936, 0.9297], ["B", 0.9343, 0.776, 0.8617], ["O", 0.1656, 0.4077, 0.7164], ["O", 0.7073, 0.8123, 0.6157], ["O", 0.6647, 0.2744, 0.6151], ["O", 0.5204, 0.799, 0.762], ["O", 0.29, 0.8533, 0.6808], ["Al", 0.3505, 0.0235, 0.9466], ["O", 0.3526, 0.7355, 0.6158], ["O", 0.0136, 0.0678, 0.8155], ["B", 0.1506, 0.322, 0.6408], ["O", 0.0996, 0.307, 0.802], ["B", 0.3357, 0.9911, 0.7443], ["O", 0.8899, 0.3799, 0.6896], ["O", 0.1466, 0.3868, 0.6174], ["O", 0.0168, 0.404, 0.9525], ["O", 0.6602, 0.8907, 0.8024], ["O", 0.1561, 0.6146, 0.6823], ["B", 0.2442, 0.0635, 0.8966], ["O", 0.7549, 0.789, 0.8308], ["O", 0.1836, 0.2173, 0.6385], ["B", 0.0978, 0.9432, 0.629], ["O", 0.68, 0.1753, 0.654], ["Al", 0.4413, 0.0797, 0.8763], ["O", 0.7704, 0.0991, 0.7057], ["O", 0.0094, 0.9152, 0.8532], ["O", 0.1599, 0.8763, 0.6172], ["B", 0.8356, 0.031, 0.6963], ["O", 0.942, 0.5325, 0.6185], ["B", 0.5458, 0.653, 0.892], ["Al", 0.6817, 0.1993, 0.9481], ["Al", 0.2768, 0.3698, 0.6943], ["O", 0.3016, 0.6555, 0.9645], ["O", 0.9455, 0.8202, 0.7265], ["Al", 0.359, 0.7376, 0.7436], ["O", 0.8709, 0.7512, 0.8869], ["O", 0.5214, 0.8608, 0.6504], ["O", 0.5514, 0.6441, 0.9221], ["Al", 0.8341, 0.6233, 0.9107], ["B", 0.1531, 0.4453, 0.7445], ["O", 0.6779, 0.6892, 0.6539], ["B", 0.735, 0.1654, 0.7828], ["B", 0.8199, 0.5885, 0.8268], ["O", 0.6449, 0.5288, 0.7006], ["O", 0.4256, 0.8416, 0.933], ["O", 0.7645, 0.8642, 0.7419], ["O", 0.7, 0.4631, 0.8958], ["B", 0.1886, 0.1362, 0.66], ["O", 0.9358, 0.0187, 0.7112], ["O", 0.6202, 0.0413, 0.7747], ["O", 0.1443, 0.9999, 0.6551], ["B", 0.6, 0.9107, 0.7794], ["B", 0.6109, 0.3024, 0.7883], ["Al", 0.9269, 0.4967, 0.9492], ["O", 0.5234, 0.5483, 0.8756], ["O", 0.6935, 0.4864, 0.8361], ["B", 0.878, 0.6822, 0.7341], ["Al", 0.5629, 0.522, 0.6686], ["Al", 0.8333, 0.031, 0.9438], ["O", 0.4203, 0.0933, 0.6707], ["O", 0.1566, 0.0903, 0.91], ["Al", 0.6663, 0.9688, 0.8787], ["O", 0.5132, 0.5055, 0.9615], ["O", 0.5372, 0.2677, 0.8763], ["Al", 0.5087, 0.145, 0.6385], ["Al", 0.67, 0.8538, 0.6523], ["O", 0.8274, 0.1834, 0.6164], ["O", 0.5375, 0.0064, 0.8709], ["O", 0.9963, 0.9615, 0.6169], ["O", 0.0362, 0.3419, 0.7572], ["B", 0.9991, 0.2781, 0.7823], ["O", 0.3476, 0.0885, 0.7627], ["B", 0.8823, 0.9016, 0.7278], ["O", 0.2361, 0.5709, 0.7548], ["O", 0.5586, 0.7803, 0.8875], ["B", 0.4425, 0.8539, 0.6288], ["O", 0.2579, 0.0274, 0.8096], ["O", 0.8626, 0.178, 0.7866], ["O", 0.2694, 0.1148, 0.9614], ["O", 0.3725, 0.7326, 0.7081], ["O", 0.5163, 0.3508, 0.6544], ["O", 0.9732, 0.0077, 0.9612], ["O", 0.8156, 0.0338, 0.8607], ["B", 0.4609, 0.3402, 0.6286], ["Al", 0.0694, 0.4415, 0.6888], ["O", 0.4829, 0.4574, 0.6156], ["B", 0.6402, 0.3207, 0.8973], ["O", 0.2557, 0.2003, 0.684], ["Al", 0.4435, 0.2254, 0.6975], ["B", 0.5319, 0.4893, 0.7196], ["Al", 0.5974, 0.452, 0.8648], ["O", 0.7537, 0.3653, 0.9645], ["B", 0.733, 0.7128, 0.6278], ["B", 0.3506, 0.9823, 0.6891], ["B", 0.3255, 0.7738, 0.952], ["Al", 0.5739, 0.8232, 0.9273], ["O", 0.6608, 0.2391, 0.9146], ["O", 0.7429, 0.6268, 0.9411], ["O", 0.8062, 0.9719, 0.6704], ["O", 0.6306, 0.4254, 0.7778], ["O", 0.1243, 0.3482, 0.6672], ["O", 0.7767, 0.64, 0.7552], ["Al", 0.1667, 0.0538, 0.8359], ["O", 0.4881, 0.2083, 0.8007], ["B", 0.8605, 0.5617, 0.6341]]}, "definitions": "The barrier for holes is the channel's valence edge less the insulator's, and that for electrons is the insulator's conduction edge less the channel's. By our own rule, the glass's valence edge passes over one filled level for every 20 anions, which in oxides usually puts it 0.2 to 0.7 eV under the highest, and with nitrogen can put it further. Its conduction edge passes over up to as many empty levels that are spread over fewer than ten atoms.", "run_times": ["r²SCAN and HSE06 on the channel's crystal (4 atoms): 11 s on 16 vCPUs (Intel Xeon).", "melt, quench and vibrations of the glass with PET-MAD, 6 runs (125 atoms): 2,730 to 4,845 s each on 4 vCPUs (AMD EPYC).", "r²SCAN relaxation of the glass in the DFT code, 6 runs (125 atoms): 120 to 436 s each on 16 vCPUs (AMD EPYC, Intel Xeon).", "levels of the glass in the DFT code, once with HSE06 and twice with dielectric-dependent PBE0, 6 runs (125 atoms): 251 to 324 s each on 16 vCPUs (AMD EPYC, Intel Xeon).", "melt and quench of the insulator on the channel with PET-MAD, 10 runs (312 atoms): 1,306 to 6,150 s each on 16 vCPUs (AMD EPYC, Intel Xeon).", "r²SCAN relaxation of the stack in the DFT code, 10 runs (402 atoms): 336 to 803 s each on 16 vCPUs (AMD EPYC, Intel Xeon)."]}